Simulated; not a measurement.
{"material": "amorphous SiO₂/largely crystalline HfO₂ with an oxide layer of 50% Sc and 50% W", "family": "dipole layers between amorphous silica and largely crystalline hafnia", "design": {"dopant": "W", "codopant": "Sc", "share": 50}, "added_cations_1e14_per_cm2": {"Sc": 3.63, "W": 3.63}, "method": "Learned potentials made this structure. NEP89 quenched the two films, and PET-MAD relaxed them, and then, with every mass set to 25 u, melted the middle of the stack at 5000 K, held it at 3200 K for 4.5 ps, cooled it to 1400 K in 9 ps and then to 100 K, and relaxed it. r²SCAN at 500 eV (PAW, Γ point, dipole correction) then relaxed it for up to 12 steps, towards 0.12 eV/Å. Atoms tagged 0 stayed where the potentials put them, and those tagged 2 moved as one body. The undoped stacks' and crystalline oxides' values were calculated beforehand in the DFT code, with the same PAW files. A threshold shift is the vacuum step of a blank, which is the same stack with a layer of HfO₂, less this stack's.", "check_against_measurements": "This method missed its check: for six elements, differences between mean shifts were 0.32 V off, where 0.25 was allowed and predicting no change gives 0.44. That supports a large change's direction, and not its size. The other quantities are unchecked. Measured with Sc alone, in other stacks: −0.05 V for a whole film of its oxide, with fixed charge taken out (Adachi et al., ECS Transactions 11(4), 157, 2007). No measured shift was compared for W.", "limits": "There is no silicon channel, gate metal or fixed charge, and the layer was put at the interface by hand. The potentials have no explicit long-range electrostatics. PET-MAD's energies favour large dipoles more than r²SCAN's do, so it probably exaggerates differences between layers. The slab's free faces can set its gap. The melt's height is fixed by an assumed volume for each oxide, which the added thickness mostly repeats.", "note": "This is one small glass. Its step scatters from glass to glass by 0.6 to 1.2 V, depending on the layer, so only the mean of many is a prediction. A state's shares are as the DFT code divides it among the atoms, and another division would give other shares.", "zero_of_the_shifts": "The blank only adds HfO₂ to HfO₂, which should shift nothing, yet its vacuum step lies 0.26 ± 0.05 V from that of the stack with no layer, for an unknown cause. So the zero of these shifts is unsure by about that much, and those from the blank were mostly more negative than the measured ones. This layer's mean shift is negative from the blank and positive from the stack with no layer, so the calculation doesn't show which way it moves a threshold.", "threshold_shift_of_all_cells_V": {"mean": -0.121, "standard_error": 0.074, "cells": 128, "mean_from_the_stack_with_no_layer": 0.144}, "r2SCAN": {"vacuum_step_hafnia_less_silica_eV": -2.319, "slab_gap_eV": 2.669, "highest_filled_state_shares": {"Si": 0.04, "O": 0.95, "Hf": 0.0, "Sc": 0.01, "W": 0.0}, "lowest_empty_state_shares": {"Si": 0.0, "O": 0.41, "Hf": 0.05, "Sc": 0.02, "W": 0.53}, "threshold_shift_V": 0.946, "largest_force_left_eV_per_angstrom": 0.107, "dopants": {"Sc": {"effective_coordination_number": 4.8, "oxygen_bond_angstrom": 2.069, "share_of_its_oxygens_on_Si": 0.25, "share_of_its_oxygens_on_Hf": 0.65}, "W": {"effective_coordination_number": 4.33, "oxygen_bond_angstrom": 1.81, "share_of_its_oxygens_on_Si": 0.24, "share_of_its_oxygens_on_Hf": 0.41}}, "Si_O_Si_bridges": 43, "oxygens_on_one_Si": 10, "O_O_bonds": 0}, "structure_from_the_learned_potentials": {"cell_angstrom": [10.5, 10.5, 30.0], "elements": "Si Si Si O Si O Si O O O O Si Si Si Si O O Si O Si Si O O Si O Si O O Si O O Si O Si O Si Si O Si Si Si O O O O O O O O Si O O O O Si O O O O O O O O O O O O O O O O O O Hf Hf O O O O O O O O O Hf O O O O O O O O Hf O O O Hf O Hf O O Hf O Hf Hf Hf O O O Hf O O Hf Hf O O Hf O O Hf Hf O O O Hf Hf O O Hf Hf O Hf O O O O Hf Hf O O Hf O O Sc O O W O O O O O Sc O O O W O W O W O O Sc O O Sc O O", "tags": "10111100011101110101110110100110100001000111000001010100100100000101011121111211211122212221211122121122112222222211222211212111121121211212122111111111111111111111111111", "positions_angstrom": [[3.493, 5.213, 11.317], [4.583, 10.281, 6.336], [5.498, 7.349, 11.321], [2.198, 2.006, 16.376], [5.382, 9.632, 15.172], [8.095, 3.986, 10.35], [7.96, 3.932, 8.722], [3.571, 0.845, 5.578], [2.392, 4.998, 7.84], [9.05, 3.521, 15.263], [5.791, 6.84, 9.84], [8.13, 8.41, 11.942], [2.43, 1.911, 6.095], [10.461, 4.368, 15.359], [4.449, 2.227, 10.742], [3.133, 1.204, 10.284], [4.439, 0.126, 7.939], [0.973, 3.865, 12.452], [9.932, 1.533, 7.594], [5.803, 10.109, 12.021], [8.663, 3.97, 11.844], [4.239, 3.705, 11.335], [4.771, 2.489, 9.117], [8.032, 3.293, 14.011], [5.367, 1.159, 11.608], [3.667, 1.329, 8.741], [3.135, 5.943, 9.916], [2.744, 3.464, 5.667], [8.448, 7.494, 6.893], [1.548, 8.985, 17.178], [0.87, 3.867, 14.118], [3.612, 7.319, 6.623], [2.176, 4.925, 12.182], [7.721, 10.218, 6.155], [0.664, 5.128, 5.974], [2.115, 6.365, 8.672], [6.062, 6.389, 8.362], [7.744, 4.635, 13.082], [2.249, 4.91, 6.215], [8.604, 1.15, 8.448], [9.87, 1.815, 5.991], [1.083, 2.434, 11.754], [5.054, 8.925, 11.184], [0.55, 9.486, 9.687], [9.361, 3.34, 5.653], [0.924, 1.578, 5.526], [7.606, 2.42, 8.263], [9.434, 7.773, 8.171], [8.337, 8.736, 5.853], [10.276, 8.091, 9.536], [4.711, 6.505, 7.502], [7.409, 9.876, 11.775], [7.852, 10.403, 7.767], [8.679, 2.518, 12.701], [9.651, 4.77, 6.397], [9.295, 4.494, 7.97], [0.776, 6.776, 9.488], [6.132, 10.405, 5.809], [3.072, 6.178, 5.567], [6.846, 9.747, 15.835], [4.128, 8.732, 6.037], [7.008, 7.414, 7.587], [8.808, 6.131, 6.063], [6.715, 4.896, 8.351], [2.352, 7.602, 7.633], [4.466, 3.611, 15.611], [8.712, 0.802, 5.411], [9.728, 10.348, 18.85], [2.51, 1.845, 7.722], [9.134, 1.036, 9.952], [9.198, 8.007, 10.808], [10.128, 4.629, 11.888], [8.634, 1.731, 24.515], [3.008, 6.995, 20.422], [8.464, 10.377, 20.473], [4.444, 8.666, 20.953], [4.564, 10.336, 19.0], [8.604, 3.482, 22.561], [1.954, 1.754, 20.748], [9.607, 3.471, 19.023], [0.95, 8.717, 24.589], [1.957, 8.852, 20.283], [3.991, 4.374, 18.714], [1.892, 5.236, 20.678], [4.759, 5.22, 23.045], [8.638, 8.724, 24.525], [8.601, 10.471, 22.569], [1.707, 6.825, 18.741], [5.878, 3.473, 22.749], [3.388, 1.724, 24.527], [8.607, 6.982, 22.56], [4.496, 1.854, 20.672], [0.634, 6.976, 22.76], [3.073, 3.536, 20.432], [1.708, 3.453, 18.87], [9.746, 5.253, 20.879], [3.39, 8.715, 24.515], [7.348, 6.973, 24.141], [1.848, 0.54, 18.528], [10.014, 5.228, 23.046], [6.592, 3.52, 19.087], [6.876, 6.974, 18.934], [7.343, 3.477, 24.141], [3.355, 6.953, 22.567], [8.371, 6.944, 20.458], [3.095, 0.109, 20.392], [10.014, 8.723, 23.058], [3.349, 10.476, 22.57], [3.35, 3.464, 22.561], [3.388, 5.211, 24.521], [10.015, 1.725, 23.053], [0.948, 1.726, 24.584], [0.945, 5.225, 24.579], [7.346, 10.475, 24.149], [5.761, 8.672, 19.397], [2.679, 8.758, 12.549], [0.626, 3.475, 22.763], [2.099, 10.471, 24.159], [6.199, 8.721, 24.573], [0.628, 10.472, 22.775], [8.225, 3.431, 20.469], [5.727, 5.314, 19.337], [6.193, 5.224, 24.57], [10.262, 0.778, 16.507], [8.635, 5.232, 24.512], [0.417, 5.137, 19.175], [5.887, 1.505, 19.026], [7.217, 8.704, 20.802], [7.261, 1.571, 20.545], [2.098, 6.967, 24.152], [0.424, 8.552, 18.944], [9.704, 6.897, 18.874], [4.758, 1.725, 23.051], [9.786, 8.658, 20.838], [6.196, 1.73, 24.574], [9.709, 1.646, 20.942], [7.222, 5.245, 20.767], [4.766, 8.719, 23.048], [2.883, 3.928, 17.03], [5.874, 10.474, 22.765], [6.727, 2.566, 14.641], [2.098, 3.471, 24.15], [5.88, 6.969, 22.75], [4.482, 5.327, 20.933], [0.398, 0.736, 10.733], [6.923, 1.687, 17.119], [4.531, 2.206, 17.635], [1.467, 0.406, 16.649], [4.505, 6.279, 12.026], [9.982, 5.933, 15.232], [2.04, 10.347, 14.949], [3.05, 5.755, 16.408], [7.104, 10.194, 18.753], [3.137, 7.518, 17.033], [0.244, 10.227, 12.504], [6.935, 7.322, 12.065], [4.335, 7.186, 18.827], [5.467, 2.179, 15.991], [4.687, 0.692, 15.385], [1.396, 9.32, 13.518], [9.279, 8.65, 16.446], [9.033, 7.495, 15.071], [8.781, 8.352, 13.454], [0.748, 4.336, 16.773], [8.238, 10.401, 17.011], [7.481, 6.874, 15.364], [4.401, 8.611, 15.915], [0.426, 1.841, 19.368], [0.635, 7.96, 14.334], [5.472, 9.724, 13.566]]}, "structure_after_r2SCAN": {"cell_angstrom": [10.5, 10.5, 30.0], "elements": "Si Si Si O Si O Si O O O O Si Si Si Si O O Si O Si Si O O Si O Si O O Si O O Si O Si O Si Si O Si Si Si O O O O O O O O Si O O O O Si O O O O O O O O O O O O O O O O O O Hf Hf O O O O O O O O O Hf O O O O O O O O Hf O O O Hf O Hf O O Hf O Hf Hf Hf O O O Hf O O Hf Hf O O Hf O O Hf Hf O O O Hf Hf O O Hf Hf O Hf O O O O Hf Hf O O Hf O O Sc O O W O O O O O Sc O O O W O W O W O O Sc O O Sc O O", "tags": "10111100011101110101110110100110100001000111000001010100100100000101011121111211211122212221211122121122112222222211222211212111121121211212122111111111111111111111111111", "positions_angstrom": [[3.523, 5.272, 11.315], [4.583, 10.281, 6.336], [5.505, 7.4, 11.296], [2.093, 2.4, 16.016], [5.448, 9.888, 15.044], [8.079, 4.004, 10.332], [7.96, 3.932, 8.722], [3.571, 0.845, 5.578], [2.392, 4.998, 7.84], [8.945, 3.782, 15.237], [5.826, 6.826, 9.851], [8.123, 8.53, 11.875], [2.43, 1.911, 6.095], [10.33, 4.67, 15.226], [4.418, 2.276, 10.724], [3.098, 1.236, 10.279], [4.439, 0.126, 7.939], [0.98, 3.971, 12.382], [9.932, 1.533, 7.594], [5.773, 10.162, 11.915], [8.733, 4.101, 11.769], [4.238, 3.752, 11.317], [4.771, 2.489, 9.117], [8.029, 3.531, 13.914], [5.336, 1.214, 11.574], [3.667, 1.329, 8.741], [3.152, 5.979, 9.911], [2.744, 3.464, 5.667], [8.448, 7.494, 6.893], [1.546, 9.37, 16.918], [0.739, 4.096, 14.033], [3.612, 7.319, 6.623], [2.218, 4.997, 12.196], [7.721, 10.218, 6.155], [0.664, 5.128, 5.974], [2.115, 6.365, 8.672], [6.062, 6.389, 8.362], [7.839, 4.858, 12.961], [2.249, 4.91, 6.215], [8.604, 1.15, 8.448], [9.87, 1.815, 5.991], [1.099, 2.515, 11.746], [5.028, 8.964, 11.096], [0.568, 9.525, 9.611], [9.361, 3.34, 5.653], [0.924, 1.578, 5.526], [7.606, 2.42, 8.263], [9.434, 7.773, 8.171], [8.337, 8.736, 5.853], [10.296, 8.124, 9.506], [4.711, 6.505, 7.502], [7.378, 9.97, 11.659], [7.852, 10.403, 7.767], [8.745, 2.697, 12.694], [9.651, 4.77, 6.397], [9.295, 4.494, 7.97], [0.788, 6.804, 9.5], [6.132, 10.405, 5.809], [3.072, 6.178, 5.567], [6.964, 10.079, 15.553], [4.128, 8.732, 6.037], [7.008, 7.414, 7.587], [8.808, 6.131, 6.063], [6.715, 4.896, 8.351], [2.352, 7.602, 7.633], [4.35, 3.882, 15.269], [8.712, 0.802, 5.411], [9.676, 10.779, 18.559], [2.51, 1.845, 7.722], [9.156, 1.062, 9.95], [9.227, 8.084, 10.801], [10.197, 4.74, 11.7], [8.51, 2.093, 24.191], [2.879, 7.372, 20.102], [8.367, 10.742, 20.155], [4.324, 9.019, 20.626], [4.492, 10.709, 18.715], [8.479, 3.844, 22.236], [1.849, 2.096, 20.46], [9.518, 3.804, 18.712], [0.825, 9.079, 24.264], [1.832, 9.225, 19.897], [3.912, 4.729, 18.396], [1.787, 5.597, 20.343], [4.634, 5.581, 22.72], [8.513, 9.085, 24.2], [8.477, 10.832, 22.244], [1.598, 7.184, 18.394], [5.754, 3.834, 22.424], [3.264, 2.086, 24.202], [8.482, 7.343, 22.235], [4.393, 2.233, 20.364], [0.509, 7.337, 22.435], [2.985, 3.888, 20.113], [1.641, 3.772, 18.567], [9.621, 5.582, 20.561], [3.265, 9.076, 24.191], [7.223, 7.334, 23.817], [1.82, 0.958, 18.19], [9.89, 5.589, 22.722], [6.508, 3.887, 18.781], [6.782, 7.332, 18.621], [7.218, 3.839, 23.817], [3.23, 7.315, 22.242], [8.26, 7.293, 20.134], [2.981, 0.457, 20.059], [9.89, 9.084, 22.733], [3.224, 10.838, 22.246], [3.225, 3.825, 22.237], [3.263, 5.572, 24.197], [9.89, 2.087, 22.729], [0.823, 2.087, 24.259], [0.82, 5.587, 24.254], [7.221, 10.836, 23.825], [5.666, 9.031, 19.064], [2.672, 8.634, 12.567], [0.502, 3.837, 22.438], [1.974, 10.832, 23.834], [6.074, 9.082, 24.248], [0.503, 10.834, 22.451], [8.13, 3.804, 20.152], [5.628, 5.677, 19.031], [6.069, 5.585, 24.246], [10.25, 1.034, 16.121], [8.51, 5.593, 24.187], [0.332, 5.464, 18.836], [5.803, 1.868, 18.739], [7.095, 9.064, 20.487], [7.16, 1.934, 20.252], [1.973, 7.328, 23.827], [0.266, 8.867, 18.53], [9.594, 7.181, 18.56], [4.633, 2.086, 22.726], [9.665, 9.003, 20.474], [6.071, 2.092, 24.25], [9.598, 2.012, 20.635], [7.101, 5.611, 20.47], [4.641, 9.08, 22.724], [2.824, 4.275, 16.721], [5.749, 10.836, 22.44], [6.656, 2.842, 14.396], [1.974, 3.833, 23.825], [5.755, 7.331, 22.426], [4.371, 5.675, 20.62], [0.475, 0.809, 10.595], [6.836, 2.044, 16.86], [4.426, 2.54, 17.34], [1.474, 0.761, 16.33], [4.536, 6.331, 12.032], [9.783, 6.206, 15.009], [2.154, 10.625, 14.685], [2.986, 6.089, 16.089], [7.042, 10.556, 18.454], [3.058, 7.832, 16.775], [0.316, 10.271, 12.352], [6.937, 7.444, 12.054], [4.229, 7.515, 18.546], [5.376, 2.484, 15.713], [4.701, 0.926, 15.148], [1.437, 9.425, 13.438], [9.284, 8.933, 16.498], [8.93, 7.812, 15.068], [8.752, 8.576, 13.413], [0.642, 4.784, 16.615], [8.271, 10.814, 16.775], [7.369, 7.242, 15.412], [4.545, 8.934, 15.95], [0.344, 2.191, 19.068], [0.599, 8.271, 14.474], [5.429, 9.765, 13.451]]}, "run_times": ["melt and quench of 2 cells with the learned potential PET-MAD, 64 runs (170 atoms): 4,254 to 5,451 s each on 4 vCPUs (AMD EPYC).", "r²SCAN relaxation, 128 runs (170 atoms): 150 to 1,060 s each on 16 vCPUs (AMD EPYC, Intel Xeon).", "HSE06 single point, 4 runs (170 atoms): 448 to 1,343 s each on 16 vCPUs (AMD EPYC, Intel Xeon)."]}